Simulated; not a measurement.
{"formula": "Ba4HfTi3O12", "space_group": "I4mm", "property": "piezoelectric response", "method": {"name": "r²SCAN, from the Berry phases and stresses of strained cells, the Born charges and the vibrations at Γ, at 0 K", "program": "dft", "known_error": "In our tests of r²SCAN on three crystals like wurtzite, d₃₃ was 2 to 20% from the measured one, and a soft crystal's coefficients, or those whose electrons' and atoms' parts largely cancel, can be much further off."}, "notes": ["The values leave out spin–orbit coupling.", "The remaining notes are on the crystal's structure and ground state.", "The gap in r²SCAN is typically 20 to 30% too narrow, by our tests."], "structure": {"cell": {"a": 8.061, "c": 8.185}, "sites": [["Ba", "8c", 0.2493, 0.2493, 0], ["Hf", "2a", 0, 0, 0.2527], ["Ti", "2a", 0, 0, 0.7507], ["Ti", "4b", 0, 0.5, 0.2377], ["O", "2a", 0, 0, 0.0001], ["O", "2a", 0, 0, 0.5129], ["O", "4b", 0, 0.5, 0.0154], ["O", "8d", 0.2496, 0, 0.7557], ["O", "8d", 0.2574, 0, 0.2584]], "relaxed_in": "r²SCAN", "starting_structure": "an ordered model of a disordered alloy, made by putting other elements into a structure from the Materials Project or the Crystallography Open Database and relaxing it with the learned potential PET-OMat"}, "values": {"largest_longitudinal_e_C_per_m2": null, "largest_longitudinal_d_pC_per_N": null, "largest_shear_d_pC_per_N": null, "size_of_hydrostatic_d_pC_per_N": null, "largest_longitudinal_g_mV_m_per_N": null, "largest_thickness_coupling_k2_percent": null, "largest_shear_thickness_coupling_k2_percent": null, "largest_clamped_film_e31f_C_per_m2": null, "largest_harvesting_figure_GPa": null, "e_C_per_m2": null, "d_pC_per_N": null}, "ground_state": {"method": "r²SCAN", "program": "dft", "energy_above_hull_meV_per_atom": 8, "magnetic_order": "none"}, "notes_on_the_results": {"notes": ["No reliable coefficients were found. A vibration at Γ is imaginary, at 229i cm⁻¹, so in r²SCAN the crystal would distort, unless zero-point motion or heat holds it. The response to a strain is given only at a minimum. That vibration's kinetic energy is 58% Ti and 42% O. Moving the atoms along the vibration at 229i cm⁻¹ would lower the space group to Cm, or further, depending on how its components are combined."]}, "run_times": {"this_property": ["r²SCAN DFPT Γ-point phonons, permittivity and Born charges with their ground state (20 atoms, 4×4×4 k-mesh, 4×4×4 k-mesh for the density and further k-points of its own for the field's response): 52 s on 16 vCPUs (AMD EPYC)."]}}